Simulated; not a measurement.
{"molecule": "Si(NMe2)3", "what": "The cross section and rate for the ionisation of tris(dimethylamido)silicon by electrons, with its polarisability, in the gas", "formula": "C6H18N3Si", "ligands": {"NMe2": "dimethylamido"}, "about": "Each species is calculated as one molecule in vacuum, in its lowest form found. Molecules are chosen to fill series, and some have never been made.", "series": ["The ions of M(NMe2)3, in the gas", "The ions of Si(NMe2)2X, in the gas", "The ions of SiX3, in the gas", "The ions of SiH₃₋ₙ(NMe2)ₙ, in the gas", "The ions of SiMe₃₋ₙ(NMe2)ₙ, in the gas", "The ions of SiEt₃₋ₙ(NMe2)ₙ, in the gas", "The ions of SiF₃₋ₙ(NMe2)ₙ, in the gas", "The ions of SiCl₃₋ₙ(NMe2)ₙ, in the gas", "The ions of SiBr₃₋ₙ(NMe2)ₙ, in the gas", "The ions of SiI₃₋ₙ(NMe2)ₙ, in the gas", "The ions of Si(NH2)₃₋ₙ(NMe2)ₙ, in the gas", "The ions of Si(NMe2)ₙ, in the gas", "The ions of Si(NMe2)₃₋ₙ(OH)ₙ, in the gas", "The ions of Si(NMe2)₃₋ₙ(OMe)ₙ, in the gas", "The ions of Si(NMe2)₃₋ₙ(OEt)ₙ, in the gas"], "method": {"structure": "The lowest form found of the neutral, a doublet, from starts that the learned potential OrbMol-v2 proposed. It was relaxed in ωB97X-D3(BJ), in PySCF.", "cross_section": "The binary-encounter-Bethe (BEB) model of Kim and Rudd (Phys. Rev. A 50, 3954), a formula with no fitted constant, on the binding and kinetic energies of Hartree–Fock orbitals from PySCF 2.15.1. Those are in def2-TZVP. The level with the largest share (96%) of the orbital that ωB97X-D3(BJ)'s ion lacks is moved to ωB97M-V's vertical ionisation energy, as is any that lies above that, and the others keep Hartree–Fock's energies, which are often too deep. The rates depend strongly on those levels, so they're rougher than the peak. It's the total over all the ions that a collision gives, but leaves out excitation followed by autoionisation. Orbitals of like energies are listed together. Atoms beyond Ne have that basis uncontracted, and SBKJC core potentials, after Huo and Kim (Chem. Phys. Lett. 319, 576). Ionisation from those cores is left out.", "on_G₀W₀'s_levels": "The same sum, on ωB97X-D3(BJ)'s orbitals in that basis, with their binding energies from PySCF's G₀W₀ (density-fitted, by analytic continuation), and with no level moved. Each estimates a band of the photoelectron spectrum, without spin–orbit coupling, though beyond about 20 eV a real band often breaks up into satellites. Levels that DFT puts deeper than 40 eV only keep DFT's energies, and are marked so. A level's make-up is Löwdin's, in the free atoms' orbitals. Each spin has levels of its own, which only roughly stand for the ion's multiplets.", "dipole_and_polarisability": "ωB97M-V without its VV10 term, in PySCF, with all electrons in x2c-TZVPPall and diffuse functions. The polarisability is the electronic part alone, from the dipole in small static fields."}, "checks_against_measurements": ["On 13 measured peak cross sections of main-group molecules (etchants, CO2 and halides of Si, Ga, Ge and Sn), BEB on Hartree–Fock's levels is off by a mean of 1.54 Å² (20.6%), and it misses the limits that were set beforehand (20% in values, 50% in their differences, and 85% of those with the right sign). Its mean signed error is -9.8%, and its largest is 3.71 Å². Its differences between related molecules are 38% off, and 10 of the 11 that are clearly not zero have the right sign. On those 13, BEB on G₀W₀'s levels is off by 22.7%, and misses the limits too. On 7 more (alcohols, oxides of nitrogen and C2H2), which are too few to judge, the two are off by 12.5% and 20.6%, or 16.1% and 19.5% with a rough value for SiMe4.", "The rates, and the cross sections away from the peak, aren't checked.", "On 240 measured photoelectron bands up to 20 eV, of 50 small closed-shell molecules with no metal (matched in order), G₀W₀ is off by a mean of 0.24 eV (1.6%) and at most 1.0 eV, which passes the limit of 3% that was set beforehand. On 58 measured first bands of closed shells, many with heavy atoms, G₀W₀ is off by a mean of 0.15 eV (1.3%) and at most 0.5 eV, which passes the limit of 3% that was set beforehand. Radicals' aren't checked.", "On 16 measured polarisabilities (of hydrides, halides, three metallocenes and OsO4), ωB97M-V is off by a mean of 0.31 Å³ (3.6%), which passes the limit of 6% that was set beforehand, as do its trends. It had no case like this one, so this counts as unchecked."], "vertical_ionisation_energy_eV": {"ωB97M-V": 6.04, "PBE0-D3(BJ)": 6.09, "r²SCAN-D4": 6.0, "B2GP-PLYP-D3(BJ)": 6.0}, "Hartree–Fock_orbitals_[binding_eV,kinetic_eV,electrons]": [[7.5, 32.5, 1, "moved to the ionisation energy"], [9.3, 40.9, 2], [9.7, 40.5, 3], [10.7, 30.9, 1], [13.1, 37.4, 4], [13.8, 33.4, 6], [14.5, 27.8, 7], [14.7, 26.9, 1], [16.1, 33.4, 6], [16.6, 28.3, 5], [17.0, 26.8, 1], [17.5, 28.2, 4], [18.8, 30.7, 2], [22.6, 38.9, 4], [23.7, 33.5, 2], [25.7, 36.8, 6], [32.1, 47.3, 4], [32.7, 44.3, 2], [306.0, 436.0, 12], [422.5, 601.8, 6]], "BEB_cross_section_Å²": {"8 eV": 0.427, "10 eV": 0.955, "12 eV": 1.99, "15 eV": 3.94, "20 eV": 9.28, "30 eV": 17.6, "50 eV": 24.7, "70 eV": 26.3, "100 eV": 25.6, "200 eV": 20.3, "500 eV": 11.9, "1000 eV": 7.19}, "its_peak": {"eV": 74, "Å²": 26.3}, "BEB_rate_coefficient_for_Maxwellian_electrons_m³_per_s": {"kT = 2 eV": {"value": 1.4e-15, "with_the_methods'_highest_and_lowest_ionisation_energies": [1.3e-15, 1.4e-15]}, "kT = 3 eV": {"value": 7.2e-15, "with_the_methods'_highest_and_lowest_ionisation_energies": [7.1e-15, 7.3e-15]}, "kT = 5 eV": {"value": 3.8e-14, "with_the_methods'_highest_and_lowest_ionisation_energies": [3.7e-14, 3.8e-14]}, "kT = 10 eV": {"value": 1.8e-13, "with_the_methods'_highest_and_lowest_ionisation_energies": [1.8e-13, 1.8e-13]}}, "on_G₀W₀'s_levels": {"G₀W₀_levels_[binding_eV,kinetic_eV,electrons,make-up]": [[6.5, 33.2, 1, "35% N 2p, 30% Si 3p"], [8.4, 42.0, 2, "72% N 2p"], [8.6, 42.6, 2, "72% N 2p"], [8.8, 37.0, 1, "58% N 2p"], [9.5, 32.1, 1, "42% N 2p, 29% Si 3p"], [12.1, 38.6, 4, "37% N 2p, 30% C 2p"], [13.0, 33.7, 6, "54% C 2p, 34% H 1s"], [13.7, 28.5, 6, "55% C 2p, 36% H 1s"], [13.8, 27.5, 2, "57% C 2p, 36% H 1s"], [15.0, 33.5, 6, "50% C 2p, 26% N 2p"], [15.4, 29.2, 6, "49% C 2p, 23% H 1s"], [16.1, 28.6, 4, "42% C 2p, 28% N 2p"], [17.2, 31.6, 2, "32% C 2p, 31% N 2p"], [20.1, 40.2, 4, "31% H 1s, 24% C 2s"], [20.9, 33.5, 2, "24% C 2s, 23% H 1s"], [22.8, 38.0, 6, "47% C 2s, 31% H 1s"], [27.4, 47.4, 5, "45% N 2s, 24% C 2s"], [27.9, 44.9, 1, "46% N 2s, 22% C 2s"], [280.0, 435.5, 12, "99% C 1s", "DFT's"], [391.5, 601.4, 6, "100% N 1s", "DFT's"]], "BEB_cross_section_Å²": {"8 eV": 0.275, "10 eV": 1.24, "12 eV": 2.49, "15 eV": 5.22, "20 eV": 11.7, "30 eV": 21.1, "50 eV": 28.5, "70 eV": 29.9, "100 eV": 28.9, "200 eV": 22.6, "500 eV": 13.1, "1000 eV": 7.92}, "its_peak": {"eV": 71, "Å²": 29.9}, "BEB_rate_coefficient_for_Maxwellian_electrons_m³_per_s": {"kT = 2 eV": 1.5e-15, "kT = 3 eV": 8.8e-15, "kT = 5 eV": 4.7e-14, "kT = 10 eV": 2.2e-13}, "agreement": "Its first level, at 6.49 eV, is 7% above ωB97M-V's vertical ionisation energy. Its peak is 14% above that on Hartree–Fock's levels, and its rate at kT = 3 eV is 22% above theirs."}, "in_ωB97M-V": {"dipole_moment_D": 0.96, "mean_polarisability_Å³": 20.5}, "atoms_in_ωB97X-D3(BJ)_Å": "Si 0.000 0.000 0.000; C -2.316 -1.233 -1.031; N -1.240 -1.206 -0.064; C -1.111 -2.426 0.709; H -3.291 -1.393 -0.531; H -2.364 -0.276 -1.569; H -2.188 -2.044 -1.774; H -0.261 -2.348 1.405; H -0.941 -3.309 0.064; H -2.022 -2.618 1.308; C 0.043 0.953 -2.600; N -0.275 1.202 -1.209; C -0.797 2.528 -0.949; H -0.855 1.028 -3.244; H 0.460 -0.059 -2.720; H 0.790 1.673 -2.985; H -0.989 2.653 0.126; H -1.747 2.701 -1.491; H -0.086 3.315 -1.267; C 1.084 1.540 2.017; N -0.024 0.721 1.568; C -1.074 0.560 2.552; H 1.854 1.603 1.232; H 1.561 1.123 2.924; H 0.757 2.571 2.255; H -0.702 0.069 3.472; H -1.888 -0.051 2.138; H -1.497 1.540 2.848", "run_times": ["ωB97X-D3(BJ) relaxations of a neutral species, with its vibrations, and its single points in four functionals and with spin–orbit coupling, and its ions at that structure, its Hartree–Fock orbitals and its dipole in small fields, in PySCF (28 atoms): 2,787 s on 16 vCPUs (AMD EPYC).", "ωB97X-D3(BJ) single points of a neutral and its cation, with the neutral's Hartree–Fock orbitals and G0W0 levels, in PySCF (28 atoms): 325 s on 16 vCPUs (AMD EPYC)."]}